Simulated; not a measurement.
{"formula": "Ca2CuF8", "space_group": "C2/m", "property": "dielectric response", "method": {"name": "r²SCAN finite displacements for the vibrations and the Born charges, by forces and Berry phases, and HSE06 perturbation theory for the electronic permittivity, at 0 K, in its magnetic order", "program": "dft", "known_error": "In our tests of this method on magnetic insulators in which HSE06 gave a value, most of them with a U, the electronic permittivity was typically 5% from the measured one (12 crystals, whose mean errors reached 10%), and the static one typically 7% (15, many measured at room temperature, whose mean errors reached 21%)."}, "notes": ["Perturbation theory here doesn't take r²SCAN with spin, so the electronic permittivity is HSE06's, on the same structure.", "The indices and the reflectance, at normal incidence, hold well below the gap and above the vibrations, and the polarisability is by Clausius and Mossotti's relation. A single permittivity is a mean over directions, and the single index and the reflectance follow from the mean electronic permittivity. The principal indices are listed lowest first, and the birefringence is their spread.", "Tensors have x along a and y in the plane of a and b, and a Born tensor is that of the atom at its site's listed position, with a row for each direction of the field. An element's sites are numbered in the structure's order.", "The listed frequencies are harmonic, at Γ and transverse, with each degenerate set given once. Stability away from Γ wasn't calculated.", "The remaining notes are on the crystal's structure and ground state.", "r²SCAN can choose the wrong magnetic order, or give one to a crystal that really has none."], "caution": "Some of these results are doubtful; see the notes after them.", "values": {"static_permittivity": 7.02, "electronic_permittivity": 2.97, "ionic_permittivity": 4.06, "refractive_index": 1.72, "principal_refractive_indices": [1.643, 1.73, 1.791], "birefringence": 0.148, "reflectance_below_the_gap": 0.07, "electronic_polarisability_Å3_per_formula_unit": 13.4, "static_permittivity_tensor": [[6.73, 0, -0.12], [0, 6.53, 0], [-0.12, 0, 7.81]], "electronic_permittivity_tensor": [[3.01, 0, -0.06], [0, 2.7, 0], [-0.06, 0, 3.19]], "born_charges_e": [{"site": "Ca", "mean": 2.64, "tensor": [[2.8, 0, 0.25], [0, 2.52, 0], [-0.14, 0, 2.61]]}, {"site": "Cu", "mean": 2.13, "tensor": [[1.98, 0, -0.1], [0, 2.1, 0], [0.52, 0, 2.31]]}, {"site": "F1", "mean": -0.49, "tensor": [[-1.14, 0, 0.31], [0, -0.13, 0], [0.57, 0, -0.21]]}, {"site": "F2", "mean": -1.21, "tensor": [[-1.3, 0, 0.09], [0, -0.88, 0], [0.14, 0, -1.44]]}, {"site": "F3", "mean": -1.0, "tensor": [[-0.68, -0.4, -0.3], [-0.31, -1.28, -0.41], [-0.42, -0.38, -1.05]]}], "infrared_active_frequencies_cm-1": [111, 130, 180, 202, 222, 252, 261, 293, 297, 306, 328, 375, 476, 499, 702], "permittivity_that_each_adds": [0.63, 0.0, 0.64, 0.65, 0.09, 0.02, 0.33, 0.0, 0.76, 0.1, 0.28, 0.14, 0.21, 0.17, 0.05], "other_optical_frequencies_cm-1": [59, 118, 151, 175, 175, 218, 250, 256, 289, 301, 305, 347, 363, 490, 571], "highest_polar_longitudinal_frequency_cm-1": 721}, "structure": {"cell": {"a": 9.458, "b": 7.185, "c": 4.435, "beta": 110.17}, "sites": [["Ca", "4i", 0.3409, 0, 0.6407], ["Cu", "2a", 0, 0, 0], ["F", "4i", 0.1124, 0, 0.7626], ["F", "4i", 0.4082, 0, 0.1903], ["F", "8j", 0.1301, 0.177, 0.2621]], "relaxed_in": "r²SCAN", "starting_structure": "a calculated one from the Alexandria database"}, "ground_state": {"method": "r²SCAN", "program": "dft", "energy_above_hull_meV_per_atom": 40, "magnetic_order": "antiferromagnetic"}, "notes_on_the_results": {"notes": ["Those differ slightly, which adds to the error of any difference between the runs, and can by itself fail a check.", "Of the 4.06 that the ions add to the mean permittivity, 0.76 comes from the vibration at 297 cm⁻¹ (kinetic energy 70% F and 27% Ca), 0.65 from that at 202 cm⁻¹ (67% F and 33% Ca) and 0.64 from that at 180 cm⁻¹ (43% Ca, 43% F and 14% Cu). The lowest vibration that adds 0.1 or more is at 111 cm⁻¹ (47% F, 40% Ca and 13% Cu), and adds 0.63. The polar vibrations' mean frequency, weighted by what each adds and taken over inverse squares, is 194 cm⁻¹.", "The lowest optical vibration's kinetic energy is 100% F, and the highest one's 64% F and 36% Cu.", "Where the gap without exact exchange is narrow or closed, as it is here, HSE06's electronic permittivity can be far off.", "The structure's symmetry forbids piezoelectricity.", "A comparison in PBEsol, with a U of 7 eV on Cu, on the crystal relaxed again, gave no result. In PBEsol+U the gap is only 0.07 eV, under our limit of 0.1 eV, below which the response to a field may not be converged. That relaxation, and any run in PBEsol with phonons or Berry phases, count in this record's times, but not in its values.", "The remaining notes are on the crystal's structure and ground state.", "Without a U, the gap in r²SCAN of a compound with moments on an open d shell can be several times too narrow."]}, "run_times": {"this_property": ["r²SCAN finite-difference Γ-point phonons with their ground state (22 atoms, 144 k-points, spin-polarised): 11 min on 16 vCPUs (Intel Xeon).", "r²SCAN single point with Berry-phase polarisation, 21 runs (22 atoms, 245 k-points, spin-polarised): 20 s to 2.5 min each on 16 vCPUs, summing to 27 min.", "HSE06 single point (22 atoms, 30 k-points, spin-polarised): 75 s on 16 vCPUs (Intel Xeon).", "HSE06 DFPT permittivity and Born charges with their ground state (22 atoms, 30 k-points, further k-points of its own for the field's response, spin-polarised): 8.2 min on 32 vCPUs (AMD EPYC).", "PBEsol+U single point, 11 runs (22 atoms, spin-polarised): from 14 s to 36 s (both of those: 45 k-points) on 4 vCPUs (AMD EPYC), summing to 3.9 min.", "PBEsol+U single point (22 atoms, 360 k-points, spin-polarised): 46 s on 16 vCPUs (AMD EPYC).", "PBEsol+U search for the lowest filling of the orbitals, 2 runs (22 atoms, 12 k-points, spin-polarised, light settings): 14 s to 2.0 min each on 4 vCPUs (AMD EPYC).", "PBEsol+U relaxation, 2 runs (22 atoms, spin-polarised): 42 s (144 k-points, 10 steps) and 1.8 min (360 k-points, 9 steps) on 16 vCPUs (AMD EPYC).", "PBEsol+U single point (22 atoms, 24 k-points, spin-polarised, light settings): 27 s on 4 vCPUs (AMD EPYC).", "PBEsol+U single point with band energies, 2 runs (22 atoms, 360 k-points, spin-polarised): 29 s (bands at 25 k-points) and 63 s (bands at 236 k-points) on 16 vCPUs (AMD EPYC).", "Together these used 17 vCPU-hours."]}}